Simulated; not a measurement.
{"formula": "LaCuAg", "space_group": "C2/m", "property": "plasma frequency and Fermi velocity", "method": {"name": "r²SCAN", "program": "The DFT code and BoltzTraP2 26.3.1", "known_error": "In our tests on 28 metals, its plasma frequencies missed the measured ones by 13% in the median and were mostly too high, most of all in the magnets Fe and FeSn, at 1.7 and 2.6 times the measured."}, "notes": ["BoltzTraP2 interpolated the bands from 1132 irreducible k-points. The sums over the Fermi surface are at 300 K, without spin–orbit coupling. The plasma frequency is Drude's, unscreened. All electrons are taken to have one mean free path λ, which isn't calculated. Correlations that make electrons heavier are left out."], "structure": {"cell": {"a": 10.288, "b": 4.292, "c": 7.383, "beta": 125.84}, "sites": [["La", "4i", 0.0559, 0, 0.2975], ["Cu", "4i", 0.3601, 0, 0.3237], ["Ag", "4i", 0.3176, 0, 0.9084]], "relaxed_in": "r²SCAN", "starting_structure": "a calculated one from the Alexandria database"}, "values": {"plasma_frequency_eV": 3.75, "rms_fermi_velocity_1e5_m_per_s": 4.32, "resistivity_times_mean_free_path_1e-16_ohm_m2": 16.2, "lowest_plasma_frequency_eV": 2.92, "highest_plasma_frequency_eV": 4.53, "resistivity_times_mean_free_path_along_best_axis_1e-16_ohm_m2": 11.5, "resistivity_times_mean_free_path_along_worst_axis_1e-16_ohm_m2": 26.0}, "ground_state": {"method": "r²SCAN", "program": "dft", "energy_above_hull_meV_per_atom": 22, "magnetic_order": "none"}, "notes_on_the_results": {"notes": ["The plasma frequency is 4.53 eV along b, 3.61 at 3° from the normal to the ab plane and 2.92 at 3° from a, with a root mean square of 3.75. On their own k-mesh, these sums have 0.63 states per eV and atom at the Fermi level.", "The resistivity times λ is 11.5 × 10⁻¹⁶ Ω m² along b, 16.7 at 7° from the normal to the ab plane and 26.0 at 7° from a, with a harmonic mean of 16.2."]}, "run_times": {"this_property": ["r²SCAN single point with band energies, 5 runs (6 atoms, 384 k-points): from 8 s (bands at 176 k-points) to 19 s (bands at 1,132 k-points) on 16 vCPUs (AMD EPYC), summing to 66 s.", "BoltzTraP2, band interpolation and Boltzmann transport, 3 runs (6 atoms, 5 bands): from 3 s (176 irreducible k-points) to 7 s (1,132 irreducible k-points) on 4 vCPUs (AMD EPYC), summing to 15 s.", "Together these used 19 vCPU-minutes."]}}